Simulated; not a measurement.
{"formula": "ZrTiSb", "space_group": "Pnma", "property": "electric field gradients and quadrupole couplings", "method": {"name": "r²SCAN", "program": "dft", "known_error": "In our tests on 74 crystals, none a known magnet or with a U, 83 quadrupole couplings lay typically 10% from the measured ones, but small ones can be far off, and in four salts with nearly degenerate d orbitals Fe's Mössbauer splittings were mostly 1.6 to 3 times too large."}, "notes": ["The gradients are for atoms at rest. Vzz is the tensor's principal value of largest size. A coupling is the size of eQVzz/h, for the isotope's tabulated quadrupole moment Q (Stone, IAEA, INDC(NDS)-0833, 2021).", "Spin–orbit coupling is left out, which can move the gradients at and beside Sb. In our tests it moved some heavy elements' by next to nothing, and Bi's in Bi₂Se₃ by over half.", "The gradients are those of the magnetic state, whose order, uneven filling of the orbitals or slight distortion can give a site a gradient or an asymmetry that the structure's symmetry forbids. Where it makes a site's atoms differ, the largest is given. An NQR line leaves out the hyperfine field of that order, which would split it.", "The remaining notes are on the crystal's structure and ground state.", "r²SCAN can give a metal moments that are too large, or that the real one lacks, and can choose the wrong order."], "caution": "Some of these results are doubtful; see the notes after them.", "values": {"sites": {"Zr": {"Vzz_1e21_V_per_m2": -2.2, "asymmetry": 0.95, "isotope": "91Zr", "quadrupole_coupling_size_MHz": 9.36, "highest_NQR_line_MHz": 2.5}, "Ti": {"Vzz_1e21_V_per_m2": -2.16, "asymmetry": 0.4, "isotope": "49Ti", "quadrupole_coupling_size_MHz": 12.9, "highest_NQR_line_MHz": 2.72}, "Sb": {"Vzz_1e21_V_per_m2": 3.98, "asymmetry": 0.13, "Vzz_axis": "at 76° to its shortest bond (to Ti)", "isotope": "121Sb", "quadrupole_coupling_size_MHz": 52.3, "highest_NQR_line_MHz": 15.6}}}, "structure": {"cell": {"a": 7.243, "b": 3.861, "c": 8.867}, "sites": [["Zr", "4c", 0.0559, 0.25, 0.1638], ["Ti", "4c", 0.1269, 0.25, 0.558], ["Sb", "4c", 0.2479, 0.25, 0.8588]], "relaxed_in": "r²SCAN", "starting_structure": "a calculated one from the Alexandria database"}, "ground_state": {"method": "r²SCAN", "program": "dft", "energy_above_hull_meV_per_atom": 0, "magnetic_order": "antiferromagnetic"}, "notes_on_the_results": {"notes": ["Among the atoms of Sb, Vzz lies along 2 different directions.", "By Löwdin's projections, Sb's p orbital along the axis of Vzz holds 1.27 electrons, and the two across it 1.28 each on average. These counts move charge from anions to cations, so they compare only between sites with like neighbours, and to about 0.03 electron. In our tests an imbalance of under 0.2 electron followed the gradient poorly.", "At Zr and Ti, a coarser mesh of k-points may change the gradient by up to a quarter, or by 0.04 × 10²¹ V/m² where it is small.", "Where the asymmetry is near 1, Vzz's sign and axis say little.", "The remaining notes are on the crystal's structure and ground state.", "In its magnetic order, a distortion shifts atoms by up to 0.03 Å, which is averaged out in the structure that is given."]}, "run_times": {"this_property": ["r²SCAN single point with electric field gradients, 2 runs (24 atoms, spin-polarised): 3.4 min (200 k-points) and 3.4 min (360 k-points) on 16 vCPUs.", "r²SCAN single point (24 atoms, 200 k-points, spin-polarised): 3.2 min on 16 vCPUs (AMD EPYC).", "Together these used 2.7 vCPU-hours."]}}